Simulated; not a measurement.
{"formula": "AgRhF6", "space_group": "P-1", "property": "Bader charges", "method": {"name": "r²SCAN, with Bader's analysis of the density", "program": "our DFT code", "known_error": "In our tests on over 100 crystals, our DFT code's and VASP's mean charges of an element differed by 0.01 e in the median, and by about 0.3 e at most, in perchlorates, where our DFT code's match a calculation with all the electrons."}, "notes": ["A Bader charge is not an oxidation state: in a salt it's usually smaller, and in an alloy it also counts how the atoms share the space.", "Our own script averages the atoms' charges, and gives any maximum of the density on a bond between two like atoms of a non-metal or metalloid to those atoms.", "The remaining notes are on the crystal's structure and ground state.", "r²SCAN can choose the wrong magnetic order, or give one to a crystal that really has none."], "caution": "The crystal's structure or ground state is in some doubt; see the notes after the results.", "values": {"mean_charges_e": {"Ag": 1.26, "Rh": 2.09, "F": -0.56}, "mean_basin_volumes_Å3": {"Ag": 15.6, "Rh": 10.2, "F": 13.6}}, "structure": {"cell": {"a": 4.986, "b": 5.034, "c": 5.551, "alpha": 113.66, "beta": 91.44, "gamma": 118.79}, "sites": [["Ag", "1a", 0, 0, 0], ["Rh", "1f", 0.5, 0, 0.5], ["F", "2i", 0.1222, 0.5741, 0.2775], ["F", "2i", 0.2677, 0.1524, 0.7212], ["F", "2i", 0.4355, 0.1728, 0.2641]], "relaxed_in": "r²SCAN", "starting_structure": "a calculated one from the Alexandria database"}, "ground_state": {"method": "r²SCAN", "program": "our DFT code", "energy_above_hull_meV_per_atom": 0, "magnetic_order": "ferromagnetic"}, "notes_on_the_results": {"notes": ["The remaining notes are on the crystal's structure and ground state.", "The crystal's relaxation began in space group C2/m with 8 atoms in the primitive cell, and didn't keep that symmetry.", "Without a U, the gap in r²SCAN of a compound with moments on an open d shell can be several times too narrow.", "The ground state leaves out spin–orbit coupling, which is strong on Rh, and can change or remove the moments, and with them the order and any gap."]}, "run_times": {"this_property": ["Our DFT code, r²SCAN single point with Bader charges (32 atoms, 256 k-points, spin-polarised): 5.0 min on 16 vCPUs (AMD EPYC)."]}}